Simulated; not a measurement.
{"compound": "Ga(C5H15N2Si)3", "formula": "C15H45GaN6Si3", "g_per_mol": 463.5, "ligands_with_charges_guessed_from_their_bond_lengths": {"C5H15N2Si": "CN(C)[N-][Si](C)(C)C, bound by 1 N in the start"}, "crystal": "This packing is hypothetical. The start is the measured structure of In(C5H15N2Si)3 (at 173 K, Bing Luo et al., 2003, doi:10.1021/ic020693f; COD 4313678), with its In replaced by Ga. A real crystal of the compound, if there is one, may pack or join in another way, which would probably make it less volatile. As it's used here, it's in P-1 and is made of molecules, with 4 C15H45GaN6Si3 in a primitive cell.", "method": "Plane-wave PAW DFT in VASP 6.6.1, at 520 eV, without spin–orbit coupling. rev-vdW-DF2 relaxed the crystal, with its cell and in its starting symmetry unless a mode at Γ proved clearly unstable, and the free molecule. r²SCAN-D4, r²SCAN+rVV10 and, in all but the dearest crystals, PBE0-D4 are single points on those structures. The compound is taken to stay this crystal and to evaporate whole: melting, other crystal forms, the loss of a ligand and decomposition weren't calculated, so a value doesn't show that it can be sublimed. Each molecule is in a cube that keeps it over 9 Å from its images, with a dipole correction. The crystal's k-mesh is 2×1×1 for its energies, in a primitive cell of 14.2×14.4×14.3 Å, and repeats over at least 10.5 Å for its relaxation. PBE0's exact exchange is cut off at 7 Å in both phases. No larger or smaller molecule was tried in the vapour. Its vibrations weren't calculated, so it has no vapour pressure, and the crystal's stability is untested.", "known_errors": ["In a check against measurements, rev-vdW-DF2 met our marks for enthalpies and temperatures, but missed our mark for changes between like compounds. They're mostly halides, carbonyls, cyclopentadienyls and β-diketonates, with no amide or alkoxide. Some vibrations, single points and gases' shapes were redone after its first scores.", "On 69 measured crystals the enthalpy's mean error was 13% in rev-vdW-DF2, 13% in r²SCAN-D4, 19% in r²SCAN+rVV10 and 11% in PBE0-D4, with biases of +8%, +3%, +17% and +3%. Part of that is the measurements', as two of one compound differ by 13% on average, in the 39 that have several. In rev-vdW-DF2 the change between 92 like pairs was off by 14 kJ/mol (81% of its mean size), with the right sign in 40 of the 53 changes of 10 kJ/mol or more.", "On 29, the kelvins at which a measured pressure is reached were off by 8%, 12%, 8% and 12%, in that order of methods, and the pressures by a mean 1.0, 1.6, 1.0 and 1.7 powers of ten. For the 16 metal-organics, hypothetical packings included, log10 of the calculated pressure over the measured one averaged +1.2, +1.9, +0.1 and +2.4, and 9 M(acac)3's entropies of sublimation were 12 to 20% too high, which r²SCAN+rVV10's high enthalpies offset.", "Hypothetical packings were off by 24% in 25 enthalpies and 15% in 6 temperatures, in rev-vdW-DF2. The worst temperature, ZrBr4's, was off by -44%.", "A second DFT program, our DFT code, repeated 44 early crystals' static energies on the same structures. It differed by a mean 1.5% in r²SCAN+rVV10, but was always lower in rev-vdW-DF2: by 4 to 7% for compounds with carbon, and by up to 18% for halides.", "In small crystals, 680 eV (six tested) or finer grids (five) moved the static energies by 0.6% at most. Another 3 Å on the least vacuum and the mesh's least repeat (eleven) moved them by up to 0.3%, or 2% in SbI3. A larger cell for the vibrations moved six crystals' entropies by up to 1.6%, and their lowest optical modes by up to 7%, but in 39 whose first cell had forces of over 0.04 eV/Å it moved the entropy by up to 6%, and in 17 of those a low mode by 10 to 58%. ", "For a random 30 early molecules of over 35 atoms, a longer search of the gas's shapes, from another seed, gained at most 0.6 kJ/mol (0.3% of the static energy). "], "spin": {"net_unpaired_electrons": "0", "about": "No other spin of the crystal's own molecule was calculated."}, "sublimation": [{"change": "Ga(C5H15N2Si)3, crystal → Ga(C5H15N2Si)3, gas", "static_energy_kJ_per_mol": {"rev-vdW-DF2": 132.0, "r²SCAN-D4": 115.6, "r²SCAN+rVV10": 132.4, "PBE0-D4": 111.1, "range": "21.3 kJ/mol, 17% of their mean size"}, "enthalpy_at_298_K_kJ_per_mol_guessed_as_2RT_less": {"rev-vdW-DF2": 127.0, "r²SCAN-D4": 110.6, "r²SCAN+rVV10": 127.4, "PBE0-D4": 106.2, "range": "21.2 kJ/mol, 18% of their mean size"}}], "parts_of_the_first_static_energy_kJ_per_mol": {"parting_the_rigid_molecules_in_rev-vdW-DF2": 136.7, "their_relaxing_in_the_gas_in_rev-vdW-DF2": -4.7, "the_D4_term_of_r²SCAN-D4": 84.7, "the_D4_term_of_PBE0-D4": 130.7}, "in_rev-vdW-DF2": {"mean_bonds_Å": {"relaxed_crystal": {"Ga–N": 1.894}, "gas": {"Ga–N": 1.896}}, "crystal": {"density_g_per_cm3": 1.194, "short_contacts_between_molecules_Å": {"H···H": 2.08, "N···H": 2.71, "C···H": 2.87}, "space_group": "P-1", "hall_symbol": "-P 1", "cell_Å_and_degrees": [14.186, 14.349, 14.385, 71.498, 72.415, 72.514], "fractional_sites": "Ga 0.3509 0.8764 0.3817; Ga 0.1176 0.6298 0.1441; Si 0.2326 0.0840 0.4550; Si 0.5541 0.9217 0.2072; Si 0.4276 0.7062 0.5751; Si 0.0667 0.7933 0.9371; Si 0.2978 0.4360 0.0867; Si 0.9179 0.5368 0.2651; N 0.1399 0.9422 0.4882; N 0.3767 0.9787 0.1654; N 0.4072 0.6547 0.4260; N 0.2381 0.9659 0.4409; N 0.4241 0.9249 0.2491; N 0.3920 0.7438 0.4598; N 0.0068 0.8418 0.1085; N 0.3391 0.6039 0.0758; N 0.0498 0.5322 0.3595; N 0.0648 0.7577 0.0655; N 0.2528 0.5597 0.1005; N 0.0288 0.5696 0.2604; C 0.0990 0.9207 0.4178; C 0.1403 0.8620 0.5809; C 0.3271 0.9152 0.1442; C 0.3083 0.0749 0.1779; C 0.3113 0.6454 0.4169; C 0.4854 0.6514 0.3334; C 0.3650 0.1054 0.4117; C 0.1449 0.1874 0.3817; C 0.1841 0.0893 0.5908; C 0.6188 0.8424 0.1133; C 0.6098 0.8694 0.3214; C 0.5767 0.0526 0.1444; C 0.3520 0.6166 0.6724; C 0.5653 0.6380 0.5603; C 0.4049 0.8213 0.6218; C 0.0679 0.8694 0.1561; C 0.9103 0.8247 0.1761; C 0.3459 0.6303 0.1626; C 0.3402 0.6892 0.9876; C 0.0458 0.6147 0.4000; C 0.1456 0.4580 0.3618; C 0.1420 0.8927 0.8667; C 0.1217 0.6769 0.8882; C 0.9339 0.8461 0.9160; C 0.1847 0.3828 0.1084; C 0.3802 0.3545 0.1773; C 0.3764 0.4343 0.9555; C 0.8019 0.6000 0.3477; C 0.9285 0.3969 0.3169; C 0.8986 0.5752 0.1331; H 0.0973 0.9844 0.3505; H 0.0210 0.9112 0.4538; H 0.1457 0.8510 0.3931; H 0.1902 0.7891 0.5676; H 0.0624 0.8513 0.6156; H 0.1666 0.8839 0.6338; H 0.3828 0.8465 0.1287; H 0.2951 0.9565 0.0776; H 0.2642 0.8921 0.2087; H 0.2420 0.0653 0.2424; H 0.2805 0.1141 0.1087; H 0.3498 0.1218 0.1904; H 0.2554 0.6448 0.4892; H 0.3221 0.5746 0.3964; H 0.2797 0.7095 0.3581; H 0.4656 0.7156 0.2694; H 0.4958 0.5802 0.3137; H 0.5576 0.6544 0.3450; H 0.4143 0.0503 0.4605; H 0.3639 0.1811 0.4160; H 0.4009 0.1001 0.3336; H 0.1846 0.2191 0.3045; H 0.1088 0.2496 0.4193; H 0.0837 0.1585 0.3763; H 0.1064 0.0769 0.6214; H 0.1822 0.1648 0.5967; H 0.2335 0.0334 0.6389; H 0.6181 0.7620 0.1472; H 0.6988 0.8480 0.0820; H 0.5809 0.8697 0.0499; H 0.5781 0.9195 0.3733; H 0.6925 0.8634 0.2985; H 0.5967 0.7939 0.3636; H 0.5400 0.0885 0.0802; H 0.6589 0.0490 0.1155; H 0.5478 0.1014 0.1973; H 0.2728 0.6553 0.6979; H 0.3851 0.5826 0.7392; H 0.3522 0.5549 0.6422; H 0.5795 0.5746 0.5265; H 0.5845 0.6070 0.6347; H 0.6174 0.6871 0.5124; H 0.4420 0.8801 0.5660; H 0.4368 0.7995 0.6889; H 0.3234 0.8553 0.6437; H 0.0915 0.8072 0.2205; H 0.0242 0.9362 0.1849; H 0.1369 0.8872 0.1004; H 0.9204 0.7614 0.2433; H 0.8658 0.8075 0.1353; H 0.8676 0.8938 0.2010; H 0.2778 0.6881 0.1877; H 0.4137 0.6608 0.1439; H 0.3517 0.5626 0.2257; H 0.4108 0.7150 0.9705; H 0.2745 0.7534 0.9996; H 0.3386 0.6656 0.9224; H 0.1071 0.6559 0.3552; H 0.0542 0.5838 0.4783; H 0.9721 0.6691 0.3988; H 0.1470 0.3974 0.3299; H 0.1528 0.4255 0.4405; H 0.2121 0.4915 0.3181; H 0.1194 0.9519 0.9080; H 0.1272 0.9290 0.7909; H 0.2245 0.8617 0.8576; H 0.1981 0.6379 0.9007; H 0.1265 0.6977 0.8065; H 0.0722 0.6227 0.9232; H 0.8880 0.7886 0.9490; H 0.9362 0.8717 0.8344; H 0.8948 0.9113 0.9488; H 0.1354 0.3808 0.1842; H 0.2106 0.3049 0.0993; H 0.1382 0.4266 0.0530; H 0.4427 0.3892 0.1695; H 0.4148 0.2796 0.1612; H 0.3371 0.3424 0.2563; H 0.3320 0.4777 0.8982; H 0.4031 0.3558 0.9478; H 0.4436 0.4653 0.9392; H 0.8099 0.5802 0.4259; H 0.7353 0.5739 0.3499; H 0.7847 0.6828 0.3207; H 0.9846 0.3526 0.2661; H 0.8543 0.3799 0.3290; H 0.9498 0.3703 0.3901; H 0.8893 0.6570 0.1000; H 0.8293 0.5544 0.1343; H 0.9623 0.5362 0.0825"}, "gas": {"Ga(C5H15N2Si)3": {"search": "The learned potential OrbMol-v2 relaxed 40 shaken starts, with any groups turned, and no other isomer tried. DFT relaxed the shape that it has in the crystal's start, and the potential's lowest. They ended within 0.3 kJ/mol.", "ligand_atoms_at_bonding_distance": "Ga has 3 N", "dipole_D": 1.88, "structure_Å": "Ga -0.085 0.258 0.198; Si -2.726 -1.352 -0.901; Si 1.788 -1.924 1.781; Si 1.605 1.254 -2.434; N -2.714 1.234 -0.712; N -0.207 -0.761 2.962; N 1.999 2.322 -0.103; N -1.863 0.101 -0.441; N 0.477 -0.766 1.692; N 1.167 1.330 -0.740; C -2.977 1.983 0.506; C -2.208 2.089 -1.778; C -0.164 0.561 3.565; C -1.566 -1.280 2.883; C 1.188 3.378 0.478; C 2.929 1.754 0.864; C -1.530 -2.797 -0.738; C -4.249 -1.630 0.171; C -3.310 -1.248 -2.689; C 2.535 -2.068 0.060; C 1.153 -3.616 2.310; C 3.098 -1.402 3.029; C 1.207 2.861 -3.332; C 3.451 0.942 -2.636; C 0.661 -0.183 -3.200; H -3.418 1.316 1.260; H -3.681 2.802 0.292; H -2.045 2.426 0.934; H -1.240 2.564 -1.515; H -2.947 2.880 -1.984; H -2.069 1.493 -2.690; H 0.881 0.886 3.666; H -0.631 0.528 4.562; H -0.708 1.319 2.950; H -2.222 -0.649 2.247; H -1.992 -1.324 3.898; H -1.546 -2.296 2.466; H 0.550 3.822 -0.298; H 1.842 4.158 0.898; H 0.528 2.997 1.296; H 2.408 1.281 1.723; H 3.583 2.555 1.244; H 3.552 0.995 0.371; H -0.703 -2.718 -1.463; H -2.058 -3.742 -0.945; H -1.094 -2.870 0.269; H -3.991 -1.855 1.217; H -4.848 -2.471 -0.217; H -4.891 -0.735 0.161; H -3.967 -0.378 -2.839; H -3.887 -2.152 -2.950; H -2.470 -1.175 -3.397; H 1.819 -2.508 -0.654; H 3.415 -2.732 0.090; H 2.861 -1.097 -0.340; H 0.654 -3.562 3.290; H 1.995 -4.323 2.402; H 0.443 -4.040 1.583; H 2.635 -1.209 4.010; H 3.635 -0.493 2.719; H 3.844 -2.203 3.167; H 0.125 3.048 -3.398; H 1.609 2.841 -4.358; H 1.672 3.714 -2.811; H 3.718 0.938 -3.706; H 3.757 -0.029 -2.214; H 4.041 1.733 -2.147; H 0.988 -1.149 -2.780; H 0.851 -0.217 -4.285; H -0.426 -0.098 -3.052"}}}, "run_times": ["r²SCAN single point on a molecule, to choose its spin, in VASP (70 atoms): 64 s on 32 vCPUs (AMD EPYC).", "rev-vdW-DF2 relaxation of a crystal and its cell in VASP (280 atoms): 3,229 s on 32 vCPUs (AMD EPYC).", "single points on a crystal, up to r²SCAN+rVV10, in VASP (280 atoms): 956 s on 32 vCPUs (Intel Xeon).", "single points on a crystal, up to PBE0, in VASP (280 atoms): 3,141 s on 32 vCPUs (AMD EPYC).", "rev-vdW-DF2 single point on a molecule in its crystal's shape, in VASP, 2 runs (70 atoms): 154 to 208 s each on 32 vCPUs (AMD EPYC, Intel Xeon).", "a search of a molecule's shapes, with the learned potential OrbMol-v2 (70 atoms): 287 s on 8 vCPUs (AMD EPYC).", "rev-vdW-DF2 relaxation of a molecule in VASP, 2 runs (70 atoms): 380 to 475 s each on 32 vCPUs (AMD EPYC, Intel Xeon).", "single points on a molecule, up to r²SCAN+rVV10, in VASP (70 atoms): 665 s on 32 vCPUs (AMD EPYC).", "single points on a molecule, up to PBE0, in VASP (70 atoms): 757 s on 32 vCPUs (Intel Xeon)."]}